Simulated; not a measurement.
{"material": "amorphous SiO₂/largely crystalline HfO₂ with an oxide layer of 75% Sr and 25% Eu", "family": "dipole layers between amorphous silica and largely crystalline hafnia", "design": {"dopant": "Eu", "codopant": "Sr", "share": 75}, "added_cations_1e14_per_cm2": {"Eu": 1.81, "Sr": 5.44}, "method": "Learned potentials made this structure. NEP89 quenched the two films, and PET-MAD relaxed them, and then, with every mass set to 25 u, melted the middle of the stack at 5000 K, held it at 3200 K for 4.5 ps, cooled it to 1400 K in 9 ps and then to 100 K, and relaxed it. r²SCAN in VASP at 420 eV (PAW, Γ point, dipole correction) then relaxed it for up to 12 steps, towards 0.12 eV/Å. Atoms tagged 0 stayed where the potentials put them, and those tagged 2 moved as one body. A threshold shift is the vacuum step of a blank, which is the same stack with a layer of HfO₂, less this stack's. The learned potential is poor for open 4f shells, so it melted Y in place of Eu, and only the DFT relaxation tells the two apart. There Eu is trivalent, with its 4f electrons held in the core, so their levels are left out of the gap. Our DFT code has no PAW file of Eu, Gd or Yb with 4f in the core, so VASP calculated these cells. The undoped ones are our DFT code's.", "check_against_measurements": "This method missed its check: for six elements, differences between mean shifts were 0.32 V off, where 0.25 was allowed and predicting no change gives 0.44. That supports a large change's direction, and not its size. The other quantities are unchecked. No measured shift was compared for Eu. Measured with Sr alone, in other stacks: the most negative of five caps of unknown dose (Kirsch et al., Applied Physics Letters, 2008), whose shifts were 0.25 to 0.6 V in size (Sivasubramani et al., VLSI Symposium 2007).", "limits": "There is no silicon channel, gate metal or fixed charge, and the layer was put at the interface by hand. The potentials have no explicit long-range electrostatics. PET-MAD's energies favour large dipoles more than r²SCAN's do, so it probably exaggerates differences between layers. The slab's free faces can set its gap. The melt's height is fixed by an assumed volume for each oxide, which the added thickness mostly repeats.", "note": "This is one small glass. Its step scatters from glass to glass by 0.6 to 1.2 V, depending on the layer, so only the mean of many is a prediction. A state's shares are of its weight inside VASP's PAW spheres, and another division would give other shares.", "zero_of_the_shifts": "The blank only adds HfO₂ to HfO₂, which should shift nothing, yet its vacuum step lies 0.26 ± 0.05 V from that of the stack with no layer, for an unknown cause. So the zero of these shifts is unsure by about that much, and those from the blank were mostly more negative than the measured ones.", "threshold_shift_of_all_cells_V": {"mean": -1.008, "standard_error": 0.083, "cells": 128, "mean_from_the_stack_with_no_layer": -0.743}, "r2SCAN": {"vacuum_step_hafnia_less_silica_eV": -0.971, "slab_gap_eV": 4.142, "highest_filled_state_shares": {"O": 0.91, "Si": 0.0, "Hf": 0.07, "Sr": 0.01, "Eu": 0.02}, "lowest_empty_state_shares": {"O": 0.15, "Si": 0.0, "Hf": 0.85, "Sr": 0.0, "Eu": 0.0}, "threshold_shift_V": -0.706, "largest_force_left_eV_per_angstrom": 0.185, "dopants": {"Eu": {"effective_coordination_number": 5.17, "oxygen_bond_angstrom": 2.294, "share_of_its_oxygens_on_Si": 0.33, "share_of_its_oxygens_on_Hf": 0.67}, "Sr": {"effective_coordination_number": 5.04, "oxygen_bond_angstrom": 2.542, "share_of_its_oxygens_on_Si": 0.57, "share_of_its_oxygens_on_Hf": 0.54}}, "Si_O_Si_bridges": 42, "oxygens_on_one_Si": 12, "O_O_bonds": 0}, "structure_from_the_learned_potentials": {"cell_angstrom": [10.5, 10.5, 29.0], "elements": "O O O O Si O O Si Si Si O O Si O O O O Si Si O O O O O Si Si O Si O O O O O Si Si Si O Si Si Si Si O O O O O O Si O O O O O O O O O O Si Si Si O O Si O O Si O O O Si O O O Hf O O Hf O O O Hf O O Hf O Hf Hf O O O O Hf Hf Hf O O O Hf Hf O O O O O O O Hf Hf Hf Hf O O Hf Hf O O O O Hf O O Hf Hf O Hf O Hf O O O Hf O O O O O O Hf O O O O O Sr Eu Sr O O O O O O Sr Sr O O Sr O Sr Eu", "tags": "01001011111001110110111010011010100000000111001001101010000100000110111021211212122221222112111221122222221111111222111112112112121212122222121111111111111111111", "positions_angstrom": [[6.782, 2.084, 7.394], [7.841, 7.588, 11.086], [2.41, 1.189, 8.191], [6.141, 0.869, 5.154], [2.555, 4.369, 11.143], [6.708, 7.78, 6.422], [4.441, 7.896, 11.782], [10.27, 1.913, 10.857], [10.264, 4.744, 9.627], [5.284, 8.936, 12.722], [5.747, 2.229, 12.129], [4.824, 8.987, 5.275], [7.979, 6.825, 6.84], [5.795, 5.558, 12.197], [4.836, 6.094, 9.76], [1.131, 4.898, 10.52], [10.348, 5.186, 8.076], [2.432, 0.578, 9.682], [8.909, 7.275, 9.824], [9.706, 1.882, 7.796], [1.266, 1.375, 10.5], [4.426, 9.359, 14.034], [10.324, 7.872, 10.172], [5.014, 4.557, 7.591], [5.297, 1.084, 11.114], [10.426, 5.354, 6.46], [1.465, 5.712, 6.008], [2.449, 2.476, 13.705], [2.103, 9.481, 9.333], [2.702, 5.34, 8.286], [9.811, 3.252, 10.044], [10.083, 3.88, 5.904], [3.805, 2.59, 14.672], [9.359, 0.531, 8.631], [7.016, 2.098, 5.781], [4.957, 0.007, 5.882], [5.346, 5.989, 5.332], [6.513, 0.741, 8.251], [1.21, 9.049, 7.914], [5.143, 7.518, 5.942], [9.977, 2.309, 6.25], [8.992, 5.614, 10.146], [9.906, 2.038, 12.388], [2.468, 3.287, 12.296], [9.336, 6.486, 5.965], [7.905, 10.429, 8.269], [3.752, 0.791, 10.58], [2.366, 6.455, 7.159], [0.948, 1.643, 5.915], [5.719, 10.184, 11.836], [6.126, 1.22, 9.723], [7.331, 5.355, 7.03], [9.22, 8.776, 13.021], [8.602, 1.874, 5.441], [3.615, 3.807, 10.012], [1.222, 7.476, 7.704], [6.362, 3.542, 5.381], [3.753, 7.246, 6.805], [2.174, 0.802, 6.595], [4.692, 6.304, 11.401], [5.979, 4.816, 6.311], [10.334, 9.829, 8.19], [5.356, 10.391, 7.48], [4.13, 4.898, 8.907], [1.809, 9.721, 6.567], [3.123, 5.794, 11.718], [7.776, 5.495, 15.05], [3.577, 0.885, 5.774], [9.318, 0.765, 10.212], [6.448, 5.961, 15.872], [8.039, 7.746, 12.739], [8.545, 7.534, 8.16], [7.638, 5.616, 22.019], [9.373, 7.357, 20.02], [2.386, 6.735, 22.316], [2.303, 6.907, 20.186], [7.239, 2.217, 17.892], [9.388, 1.483, 22.317], [3.999, 6.687, 18.132], [7.636, 8.142, 21.827], [2.506, 4.167, 19.835], [4.136, 4.151, 23.416], [4.128, 2.895, 21.833], [5.886, 8.108, 23.779], [2.386, 1.486, 22.317], [9.046, 5.583, 16.141], [5.888, 6.734, 22.311], [4.135, 9.4, 23.414], [2.389, 5.301, 23.846], [9.391, 2.167, 20.107], [7.848, 10.133, 19.059], [0.633, 8.141, 21.83], [7.453, 8.32, 19.66], [2.696, 9.983, 14.898], [4.103, 2.848, 19.62], [5.889, 5.3, 23.84], [0.634, 2.892, 21.835], [5.906, 1.594, 20.18], [2.294, 0.258, 18.064], [5.887, 1.484, 22.316], [9.387, 2.856, 23.788], [2.384, 8.108, 23.785], [5.886, 0.048, 23.843], [2.387, 0.05, 23.844], [4.136, 0.369, 22.024], [7.636, 2.892, 21.832], [1.74, 4.751, 16.678], [9.36, 6.079, 18.098], [6.131, 0.538, 18.254], [0.752, 2.948, 19.72], [4.11, 7.98, 19.693], [3.15, 9.314, 16.769], [2.656, 9.364, 19.591], [0.636, 9.397, 23.415], [7.637, 9.396, 23.413], [9.387, 0.046, 23.844], [1.314, 2.264, 17.908], [0.437, 9.904, 18.448], [5.914, 6.956, 20.171], [2.214, 5.555, 18.389], [5.517, 9.113, 18.839], [7.637, 0.367, 22.026], [2.652, 3.015, 16.421], [7.526, 3.033, 19.676], [9.386, 8.105, 23.782], [0.8, 8.347, 19.654], [7.96, 4.808, 18.773], [7.638, 4.15, 23.412], [7.822, 7.507, 17.882], [9.385, 5.299, 23.842], [2.107, 0.913, 13.42], [0.637, 4.148, 23.419], [2.358, 1.6, 20.183], [5.885, 2.859, 23.784], [9.247, 0.893, 15.166], [0.637, 0.365, 22.024], [0.638, 5.614, 22.026], [2.385, 2.859, 23.789], [9.388, 6.733, 22.313], [4.128, 8.144, 21.83], [1.282, 8.988, 14.071], [4.135, 5.618, 22.025], [4.14, 1.317, 18.155], [0.16, 4.687, 18.886], [9.799, 3.141, 15.867], [5.837, 5.377, 18.07], [5.414, 8.276, 16.195], [2.109, 0.97, 16.109], [5.704, 4.076, 19.787], [7.713, 3.93, 14.559], [4.025, 3.943, 17.727], [6.428, 10.452, 16.398], [1.369, 3.149, 14.7], [8.99, 9.858, 16.907], [7.531, 4.072, 11.991], [6.616, 8.292, 13.365], [0.725, 7.093, 18.082], [1.468, 7.853, 11.765], [8.212, 6.334, 13.633], [6.268, 1.851, 14.668], [10.254, 0.149, 13.532]]}, "structure_after_r2SCAN": {"cell_angstrom": [10.5, 10.5, 29.0], "elements": "O O O O Si O O Si Si Si O O Si O O O O Si Si O O O O O Si Si O Si O O O O O Si Si Si O Si Si Si Si O O O O O O Si O O O O O O O O O O Si Si Si O O Si O O Si O O O Si O O O Hf O O Hf O O O Hf O O Hf O Hf Hf O O O O Hf Hf Hf O O O Hf Hf O O O O O O O Hf Hf Hf Hf O O Hf Hf O O O O Hf O O Hf Hf O Hf O Hf O O O Hf O O O O O O Hf O O O O O Sr Eu Sr O O O O O O Sr Sr O O Sr O Sr Eu", "tags": "01001011111001110110111010011010100000000111001001101010000100000110111021211212122221222112111221122222221111111222111112112112121212122222121111111111111111111", "positions_angstrom": [[6.782, 2.084, 7.394], [7.765, 7.688, 10.978], [2.41, 1.189, 8.191], [6.141, 0.869, 5.154], [2.552, 4.356, 11.091], [6.708, 7.78, 6.422], [4.403, 7.929, 11.574], [10.229, 1.966, 10.81], [10.233, 4.77, 9.623], [5.153, 8.941, 12.613], [5.665, 2.316, 12.049], [4.824, 8.987, 5.275], [7.979, 6.825, 6.84], [5.79, 5.608, 12.139], [4.852, 6.103, 9.703], [1.114, 4.869, 10.496], [10.348, 5.186, 8.076], [2.394, 0.593, 9.68], [8.892, 7.317, 9.812], [9.706, 1.882, 7.796], [1.218, 1.425, 10.434], [4.166, 9.206, 13.851], [10.31, 7.902, 10.176], [5.014, 4.557, 7.591], [5.246, 1.13, 11.083], [10.426, 5.354, 6.46], [1.465, 5.712, 6.008], [2.377, 2.306, 13.501], [2.091, 9.487, 9.331], [2.702, 5.34, 8.286], [9.732, 3.282, 9.986], [10.083, 3.88, 5.904], [3.645, 2.318, 14.576], [9.359, 0.531, 8.631], [7.016, 2.098, 5.781], [4.957, 0.007, 5.882], [5.346, 5.989, 5.332], [6.513, 0.741, 8.251], [1.21, 9.049, 7.914], [5.143, 7.518, 5.942], [9.977, 2.309, 6.25], [8.979, 5.663, 10.145], [9.858, 2.146, 12.33], [2.498, 3.235, 12.192], [9.336, 6.486, 5.965], [7.905, 10.429, 8.269], [3.718, 0.823, 10.547], [2.366, 6.455, 7.159], [0.948, 1.643, 5.915], [5.64, 10.26, 11.873], [6.114, 1.214, 9.714], [7.331, 5.355, 7.03], [8.975, 8.912, 13.012], [8.602, 1.874, 5.441], [3.626, 3.789, 9.975], [1.222, 7.476, 7.704], [6.362, 3.542, 5.381], [3.753, 7.246, 6.805], [2.174, 0.802, 6.595], [4.684, 6.325, 11.331], [5.979, 4.816, 6.311], [10.334, 9.829, 8.19], [5.356, 10.391, 7.48], [4.13, 4.898, 8.907], [1.809, 9.721, 6.567], [3.127, 5.782, 11.654], [7.571, 5.494, 14.762], [3.577, 0.885, 5.774], [9.298, 0.777, 10.21], [6.185, 5.893, 15.503], [7.9, 7.804, 12.636], [8.545, 7.534, 8.16], [7.226, 5.588, 21.606], [8.969, 7.35, 19.633], [1.975, 6.708, 21.903], [1.917, 6.865, 19.791], [6.692, 2.25, 17.477], [8.977, 1.456, 21.904], [3.598, 6.699, 17.729], [7.224, 8.115, 21.414], [2.1, 4.14, 19.476], [3.725, 4.124, 23.003], [3.716, 2.867, 21.42], [5.475, 8.08, 23.366], [1.974, 1.459, 21.904], [8.779, 5.626, 15.9], [5.477, 6.706, 21.898], [3.724, 9.373, 23.001], [1.978, 5.274, 23.432], [8.993, 2.143, 19.699], [7.42, 10.145, 18.659], [0.222, 8.114, 21.416], [7.006, 8.345, 19.296], [2.486, 9.918, 14.748], [3.723, 2.869, 19.264], [5.478, 5.272, 23.426], [0.223, 2.865, 21.422], [5.473, 1.543, 19.777], [1.87, 0.24, 17.812], [5.476, 1.456, 21.902], [8.976, 2.829, 23.374], [1.972, 8.081, 23.372], [5.475, 0.02, 23.429], [1.976, 0.022, 23.43], [3.724, 0.342, 21.61], [7.224, 2.864, 21.418], [1.431, 4.624, 16.309], [8.982, 6.073, 17.841], [5.681, 0.521, 17.865], [0.355, 2.944, 19.339], [3.685, 7.966, 19.291], [2.956, 9.358, 16.628], [2.221, 9.339, 19.295], [0.225, 9.37, 23.001], [7.226, 9.369, 22.999], [8.976, 0.019, 23.431], [0.926, 2.241, 17.568], [0.034, 9.86, 18.118], [5.488, 6.936, 19.769], [1.855, 5.507, 17.985], [5.115, 9.154, 18.58], [7.226, 0.34, 21.612], [2.379, 2.866, 16.187], [7.124, 2.969, 19.282], [8.974, 8.078, 23.369], [0.414, 8.296, 19.286], [7.639, 4.732, 18.471], [7.227, 4.122, 22.999], [7.345, 7.442, 17.565], [8.974, 5.272, 23.428], [2.051, 0.762, 13.136], [0.226, 4.121, 23.005], [1.958, 1.561, 19.778], [5.474, 2.832, 23.37], [8.841, 1.019, 14.987], [0.226, 0.338, 21.611], [0.227, 5.586, 21.612], [1.974, 2.831, 23.376], [8.977, 6.705, 21.899], [3.717, 8.116, 21.416], [1.114, 8.885, 13.953], [3.724, 5.59, 21.611], [3.684, 1.413, 17.704], [-0.196, 4.65, 18.468], [9.67, 3.247, 15.612], [5.505, 5.374, 17.735], [5.159, 8.151, 15.9], [1.538, 0.805, 15.823], [5.344, 4.037, 19.478], [7.615, 3.944, 14.265], [3.642, 3.987, 17.445], [6.104, 10.351, 16.083], [1.229, 2.963, 14.423], [8.606, 9.801, 16.562], [7.481, 4.045, 11.785], [6.446, 8.252, 13.278], [0.35, 7.052, 17.712], [1.531, 7.885, 11.705], [8.124, 6.371, 13.435], [6.273, 1.841, 14.551], [10.115, 0.226, 13.494]]}, "run_times": ["melt and quench of 2 cells with the learned potential PET-MAD, 64 runs (161 atoms): 1,931 to 5,747 s each on 4 vCPUs (AMD EPYC, Intel Xeon).", "r²SCAN relaxation in VASP, 128 runs (161 atoms): 1,063 to 5,224 s each on 16 vCPUs (AMD EPYC, Intel Xeon).", "HSE06 single point in VASP, 4 runs (161 atoms): 1,303 to 2,457 s each on 16 vCPUs (AMD EPYC, Intel Xeon)."]}